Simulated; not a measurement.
{"formula": "Y2Co4InGe3", "space_group": "P-4m2", "property": "electric field gradients and quadrupole couplings", "method": {"name": "r²SCAN", "program": "dft", "known_error": "In our tests on 74 crystals, none a known magnet or with a U, 83 quadrupole couplings lay typically 10% from the measured ones, but small ones can be far off, and in four salts with nearly degenerate d orbitals Fe's Mössbauer splittings were mostly 1.6 to 3 times too large."}, "notes": ["The gradients are for atoms at rest. Vzz is the tensor's principal value of largest size. A coupling is the size of eQVzz/h, for the isotope's tabulated quadrupole moment Q (Stone, IAEA, INDC(NDS)-0833, 2021). A site's number counts its element's sites in the structure's order.", "Spin–orbit coupling is left out, which can move the gradients at and beside In. In our tests it moved some heavy elements' by next to nothing, and Bi's in Bi₂Se₃ by over half.", "The remaining notes are on the crystal's structure and ground state.", "r²SCAN puts the magnetic metals Cr, Fe and Co too low in energy beside many of their compounds, so one that has been made can seem unstable, most of all where that element is among its competing phases.", "r²SCAN can give a metal moments that are too large, or that the real one lacks, and can choose the wrong order."], "caution": "The crystal's structure or ground state is in some doubt; see the notes after the results.", "structure": {"cell": {"a": 4.008, "c": 10.312}, "sites": [["Y", "2g", 0, 0.5, 0.2372], ["Co", "1a", 0, 0, 0], ["Co", "1b", 0.5, 0.5, 0], ["Co", "2g", 0, 0.5, 0.6527], ["In", "1c", 0.5, 0.5, 0.5], ["Ge", "1d", 0, 0, 0.5], ["Ge", "2g", 0, 0.5, 0.8793]], "relaxed_in": "r²SCAN", "starting_structure": "a guess, made by putting other elements into a known structure and scaling its cell"}, "values": {"sites": {"Y": {"Vzz_1e21_V_per_m2": 4.17, "asymmetry": 0.27}, "Co1": {"Vzz_1e21_V_per_m2": -3.1, "asymmetry": 0.09, "isotope": "59Co", "quadrupole_coupling_size_MHz": 31.5, "highest_NQR_line_MHz": 6.75}, "Co2": {"Vzz_1e21_V_per_m2": -2.26, "asymmetry": 0.22, "isotope": "59Co", "quadrupole_coupling_size_MHz": 23.0, "highest_NQR_line_MHz": 4.9}, "Co3": {"Vzz_1e21_V_per_m2": 6.73, "asymmetry": 0.03, "isotope": "59Co", "quadrupole_coupling_size_MHz": 68.3, "highest_NQR_line_MHz": 14.6}, "In": {"Vzz_1e21_V_per_m2": -13.4, "asymmetry": 0.16, "Vzz_axis": "along c", "isotope": "115In", "quadrupole_coupling_size_MHz": 250, "highest_NQR_line_MHz": 41.5}, "Ge1": {"Vzz_1e21_V_per_m2": -4.88, "asymmetry": 0.21, "isotope": "73Ge", "quadrupole_coupling_size_MHz": 23.1, "highest_NQR_line_MHz": 3.84}, "Ge2": {"Vzz_1e21_V_per_m2": -3.02, "asymmetry": 0.06, "isotope": "73Ge", "quadrupole_coupling_size_MHz": 14.3, "highest_NQR_line_MHz": 2.39}}}, "ground_state": {"method": "r²SCAN", "program": "dft", "energy_above_hull_meV_per_atom": 140, "magnetic_order": "antiferromagnetic"}, "notes_on_the_results": {"notes": ["By Löwdin's projections, In's p orbital along the axis of Vzz holds 0.99 electrons, and the two across it 0.69 each on average. These counts move charge from anions to cations, so they compare only between sites with like neighbours, and to about 0.03 electron. In our tests such counts followed large changes of a gradient, but not always those of about 10%.", "At Y, Co1, Co2, Co3, Ge1 and Ge2, a coarser mesh of k-points may change the gradient by up to a quarter, or by 0.04 × 10²¹ V/m² where it is small.", "The gradients are those of the magnetic state, whose order, uneven filling of the orbitals or slight distortion can give a site a gradient or an asymmetry that the structure's symmetry forbids. Where it makes a site's atoms differ, the largest is given. Vzz runs from +3.29 to +4.17 at Y, from −6.28 to +6.73 at Co3 and from −3.02 to −2.62 at Ge2. An NQR line leaves out the hyperfine field of that order, which would split it.", "The remaining notes are on the crystal's structure and ground state.", "In its magnetic order, a distortion strains the crystal by up to 1.1% and shifts atoms by up to 0.07 Å, which is averaged out in the structure that is given."]}, "run_times": {"this_property": ["r²SCAN single point with electric field gradients, 2 runs (20 atoms, spin-polarised): 6.9 min (280 k-points) and 17 min (560 k-points) on 16 vCPUs (AMD EPYC).", "r²SCAN single point (20 atoms, 400 k-points, spin-polarised): 11 min on 16 vCPUs (AMD EPYC).", "Together these used 9.1 vCPU-hours."]}}